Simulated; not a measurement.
{"formula": "MgPd3", "space_group": "I4/mmm", "property": "phonon spectrum", "method": {"name": "harmonic phonons by finite displacements in r²SCAN", "program": "The DFT code for the forces and phonopy 4.13 for the interpolation, with our own scripts for the force constants and sums", "known_error": "In our tests on crystals that r²SCAN makes metals without moments, the entropy at 298 K was typically 2% from the measured one and at worst 13% too low (13 crystals), the highest optical frequency at Γ, without any longitudinal shift, typically 4% and at worst 14% (14), and the zone's boundary wasn't tested."}, "notes": ["The force constants are from frozen waves at 10 distinct wavevectors, on a superlattice that is at least 11 Å across.", "The electrons are smeared by 0.15 eV, which weakens any anomaly that comes from the Fermi surface.", "The sums over the modes are given whether or not the crystal survives to each temperature, and leave out anharmonicity, thermal expansion and the electrons' part.", "The k-points can move a metal's low modes far: in our tests a denser mesh raised one by half in one metal, and made a large imaginary one real in another.", "An instability that the Fermi surface causes between the calculated wavevectors could be missed, as could a weak one to a uniform strain.", "The Debye temperature is that of a Debye spectrum with the same mean frequency, and can lie far from the usual one, which rests on the sound waves.", "The dispersion's lines are in the reciprocal axes of the conventional cell, and run from Γ up to the wave that doubles the primitive cell. A point with * is interpolated, which is least sure for the lowest branches, and can make a real mode imaginary.", "Wavevectors q are in the reciprocal axes of the conventional cell."], "structure": {"cell": {"a": 3.93, "c": 15.742}, "sites": [["Mg", "4e", 0, 0, 0.1234], ["Pd", "4c", 0, 0.5, 0], ["Pd", "4d", 0, 0.5, 0.25], ["Pd", "4e", 0, 0, 0.3746]], "relaxed_in": "r²SCAN", "starting_structure": "a calculated one from the Materials Project"}, "values": {"has_imaginary_modes": false, "highest_frequency_cm-1": 259, "optical_frequencies_at_gamma_cm-1": [90, 90, 113, 113, 124, 134, 135, 137, 137, 156, 166, 166, 176, 178, 178, 249, 249, 251, 251, 251, 254], "frequencies_at_zone_boundary_cm-1": {"q = (0, 0, 1)": [56, 56, 57, 57, 82, 88, 126, 126, 126, 130, 130, 135, 165, 165, 171, 174, 181, 181, 247, 247, 251, 253, 253, 253], "q = (1/2, 0, 1/2)": [73, 87, 94, 96, 100, 108, 111, 116, 124, 130, 136, 145, 147, 150, 166, 172, 180, 189, 248, 248, 249, 251, 254, 254], "q = (1/2, 1/2, 0)": [77, 81, 84, 84, 91, 92, 103, 107, 108, 127, 128, 129, 131, 132, 145, 183, 185, 216, 252, 253, 254, 256, 258, 259]}, "dispersion_cm-1": {"(ζ, 0, 0)": {"ζ = 0": [0, 0, 0, 90, 90, 113, 113, 124, 134, 135, 137, 137, 156, 166, 166, 176, 178, 178, 249, 249, 251, 251, 251, 254], "ζ = 1/4*": [55, 55, 83, 87, 89, 104, 115, 118, 125, 136, 138, 142, 153, 159, 162, 174, 182, 185, 249, 250, 250, 251, 252, 253], "ζ = 1/2": [76, 84, 91, 95, 105, 107, 109, 123, 123, 125, 137, 144, 147, 152, 165, 172, 181, 189, 248, 248, 249, 251, 254, 254], "ζ = 3/4*": [44, 48, 77, 78, 108, 114, 116, 127, 128, 128, 134, 143, 148, 161, 164, 173, 173, 192, 249, 249, 251, 252, 252, 253], "ζ = 1": [56, 56, 57, 57, 82, 88, 126, 126, 126, 130, 130, 135, 165, 165, 171, 174, 181, 181, 247, 247, 251, 253, 253, 253]}, "(ζ, ζ, 0)": {"ζ = 0": [0, 0, 0, 90, 90, 113, 113, 124, 134, 135, 137, 137, 156, 166, 166, 176, 178, 178, 249, 249, 251, 251, 251, 254], "ζ = 1/8*": [23, 41, 68, 88, 96, 100, 109, 119, 133, 137, 138, 144, 155, 158, 162, 170, 184, 184, 249, 250, 251, 251, 252, 252], "ζ = 1/4": [48, 79, 87, 87, 100, 105, 108, 115, 131, 134, 135, 138, 139, 148, 157, 163, 190, 197, 250, 252, 252, 252, 252, 253], "ζ = 3/8*": [71, 80, 85, 91, 96, 104, 109, 109, 113, 119, 129, 131, 134, 147, 148, 172, 188, 210, 251, 253, 254, 255, 256, 257], "ζ = 1/2": [77, 81, 84, 84, 91, 92, 103, 107, 108, 127, 128, 129, 131, 132, 145, 183, 185, 216, 252, 253, 254, 256, 258, 259]}, "(0, 0, ζ)": {"ζ = 0": [0, 0, 0, 90, 90, 113, 113, 124, 134, 135, 137, 137, 156, 166, 166, 176, 178, 178, 249, 249, 251, 251, 251, 254], "ζ = 1/4*": [15, 15, 23, 86, 86, 115, 115, 124, 130, 134, 136, 136, 159, 166, 166, 176, 179, 179, 249, 249, 251, 252, 252, 253], "ζ = 1/2": [29, 29, 45, 79, 79, 118, 119, 119, 125, 134, 134, 134, 164, 165, 165, 175, 180, 180, 248, 248, 251, 252, 252, 253], "ζ = 3/4*": [43, 43, 66, 68, 68, 103, 123, 123, 126, 132, 132, 135, 165, 165, 169, 175, 181, 181, 248, 248, 251, 253, 253, 253], "ζ = 1": [56, 56, 57, 57, 82, 88, 126, 126, 126, 130, 130, 135, 165, 165, 171, 174, 181, 181, 247, 247, 251, 253, 253, 253]}}, "density_of_states": {"bin_width_cm-1": 20, "percent_of_modes": [0, 1, 2, 7, 11, 12, 18, 9, 8, 5, 2, 0, 25]}, "mean_frequency_cm-1": 157, "mean_frequency_by_element_cm-1": {"Mg": 236, "Pd": 131}, "debye_temperature_of_the_mean_frequency_K": 301, "widest_gap_cm-1": 31, "branch_groups": [{"branches": 18, "range_cm-1": [0, 216], "kinetic_energy_percent": {"Pd": 96}}, {"branches": 6, "range_cm-1": [247, 259], "kinetic_energy_percent": {"Mg": 87, "Pd": 13}}], "zero_point_energy_meV_per_atom": 29.2, "vibrational_free_energy_meV_per_atom": {"50 K": 29, "100 K": 25, "200 K": 5, "298 K": -26, "600 K": -165, "1000 K": -407}, "vibrational_entropy_J_per_K_mol_atoms": {"50 K": 3.5, "100 K": 12.0, "200 K": 25.6, "298 K": 34.8, "600 K": 51.7, "1000 K": 64.4}, "isochoric_heat_capacity_J_per_K_mol_atoms": {"50 K": 7.7, "100 K": 16.5, "200 K": 22.2, "298 K": 23.6, "600 K": 24.6, "1000 K": 24.8}, "isochoric_specific_heat_at_298_K_J_per_g_K": 0.275, "mean_on_site_force_constant_N_per_m": {"Mg": 83, "Pd": 120}, "rms_displacement_along_one_axis_at_298_K_Å": {"Mg": 0.092, "Pd": 0.082}, "rms_displacement_along_one_axis_at_0_K_Å": {"Mg": 0.056, "Pd": 0.037}, "rms_displacement_by_axis_at_298_K_Å": {"Mg": {"c": 0.093, "perpendicular to c": 0.092}, "Pd": {"c": 0.082, "perpendicular to c": 0.082}}}, "ground_state": {"method": "r²SCAN", "program": "dft", "energy_above_hull_meV_per_atom": 0, "magnetic_order": "none"}, "notes_on_the_results": {"notes": ["The zone's boundary is listed only where a wave doubles the cell. The softest mode there has 94% of its kinetic energy on Pd, and moves the atoms mostly perpendicular to c. Pd moves furthest."]}, "run_times": {"this_property": ["r²SCAN single point (8 atoms, 1,024 k-points): 16 s on 4 vCPUs (AMD EPYC).", "r²SCAN single point, 50 runs: from 28 s (8 atoms, 1,024 k-points) to 3.4 min (32 atoms, 256 k-points) on 16 vCPUs (AMD EPYC), summing to 90 min.", "phonopy, phonon spectrum and thermal properties from given force constants (8 atoms): 2 s on 4 vCPUs (AMD EPYC).", "phonopy, phonon density of states from given force constants (8 atoms): 2 s on 4 vCPUs (AMD EPYC).", "phonopy, phonon dispersion from given force constants (8 atoms): 3 s on 4 vCPUs (AMD EPYC).", "Together these used 24 vCPU-hours."]}}